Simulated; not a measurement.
{"formula": "CsBi2Cl7", "space_group": "Cmmm", "property": "Bader charges", "method": {"name": "r²SCAN+rVV10, with Bader's analysis of the density", "program": "our DFT code", "known_error": "In our tests on over 100 crystals, our DFT code's and VASP's mean charges of an element differed by 0.01 e in the median, and by about 0.3 e at most, in perchlorates, where our DFT code's match a calculation with all the electrons."}, "notes": ["A Bader charge is not an oxidation state: in a salt it's usually smaller, and in an alloy it also counts how the atoms share the space.", "Our own script averages the atoms' charges, and gives any maximum of the density on a bond between two like atoms of a non-metal or metalloid to those atoms.", "The values leave out spin–orbit coupling.", "The remaining notes are on the crystal's structure and ground state.", "Without spin–orbit coupling, the gap in r²SCAN+rVV10 of a compound of Pb, Bi or Po can be far wider than the real one, as it is in PbTe and Bi₂Te₃.", "With spin–orbit coupling a gap in r²SCAN+rVV10 is usually too narrow, so it needn't be nearer the real one than the gap without."], "caution": "The crystal's structure or ground state is in some doubt; see the notes after the results.", "values": {"mean_charges_e": {"Cs": 0.9, "Bi": 1.8, "Cl": -0.64}, "mean_basin_volumes_Å3": {"Cs": 39.3, "Bi": 19.4, "Cl": 31.9}}, "structure": {"cell": {"a": 8.629, "b": 13.801, "c": 5.39}, "sites": [["Cs", "2a", 0, 0, 0], ["Bi", "4j", 0, 0.2996, 0.5], ["Cl", "2c", 0.5, 0, 0.5], ["Cl", "4i", 0, 0.2826, 0], ["Cl", "8q", 0.1878, 0.137, 0.5]], "relaxed_in": "r²SCAN+rVV10", "starting_structure": "a calculated one from the Alexandria database"}, "ground_state": {"method": "r²SCAN+rVV10", "program": "our DFT code", "energy_above_hull_meV_per_atom": 47, "magnetic_order": "none"}, "notes_on_the_results": {"notes": ["The basins leave out 6% of the cell, where the density is under 0.001 electrons per bohr³.", "The remaining notes are on the crystal's structure and ground state.", "The crystal lies 47 meV per atom above another structure of this formula, one built by analogy with a form of CsSm₂Cl₇, in space group Pnma."]}, "run_times": {"this_property": ["Our DFT code, r²SCAN+rVV10 single point with Bader charges (10 atoms, 120 k-points): 31 s on 4 vCPUs (Intel Xeon)."]}}